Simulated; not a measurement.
{"formula": "TmAgSn", "space_group": "P6_3mc", "property": "plasma frequency and Fermi velocity", "method": {"name": "r²SCAN", "program": "Our DFT code and BoltzTraP2 26.3.1", "known_error": "In our tests on 28 metals, its plasma frequencies missed the measured ones by 13% in the median and were mostly too high, most of all in the magnets Fe and FeSn, at 1.7 and 2.6 times the measured."}, "notes": ["BoltzTraP2 interpolated the bands from 308 irreducible k-points. The sums over the Fermi surface are at 300 K, without spin–orbit coupling. The plasma frequency is Drude's, unscreened. All electrons are taken to have one mean free path λ, which isn't calculated. Correlations that make electrons heavier are left out.", "The remaining notes are on the crystal's structure and ground state.", "Tm is calculated as trivalent, with its 4f electrons held in the core, so their moment and levels are left out. Its PAW file is pslibrary's, regenerated with an added f projector that was set by agreement with VASP.", "The ground state's values with spin–orbit coupling are our DFT code's without it, plus the changes that VASP finds in r²SCAN, since our DFT code can't add it with our PAW files that hold 4f electrons in the core."], "caution": "The crystal's structure or ground state is in some doubt; see the notes after the results.", "structure": {"cell": {"a": 4.663, "c": 7.334}, "sites": [["Tm", "2a", 0, 0, 0], ["Ag", "2b", "1/3", "2/3", 0.1782], ["Sn", "2b", "1/3", "2/3", 0.7788]], "relaxed_in": "r²SCAN", "starting_structure": "a calculated one from the Materials Project"}, "values": {"plasma_frequency_eV": 2.08, "rms_fermi_velocity_1e5_m_per_s": 5.62, "resistivity_times_mean_free_path_1e-16_ohm_m2": 69.1, "lowest_plasma_frequency_eV": 1.43, "highest_plasma_frequency_eV": 2.33, "resistivity_times_mean_free_path_along_best_axis_1e-16_ohm_m2": 56.4, "resistivity_times_mean_free_path_along_worst_axis_1e-16_ohm_m2": 125}, "ground_state": {"method": "r²SCAN", "program": "our DFT code", "energy_above_hull_meV_per_atom": 0, "magnetic_order_without_4f_moments": "none"}, "notes_on_the_results": {"notes": ["The plasma frequency is 2.33 eV in the ab plane and 1.43 along c, with a root mean square of 2.08. On their own k-mesh, these sums have 0.12 states per eV and atom at the Fermi level.", "The resistivity times λ is 56.4 × 10⁻¹⁶ Ω m² in the ab plane and 125 along c, with a harmonic mean of 69.1.", "The remaining notes are on the crystal's structure and ground state.", "Only estimates put some other structures of this formula higher, so one may still be lower. They rest partly on a stored DFT result in VASP's r²SCAN, shifted by a fit to the scale of our DFT code's r²SCAN, and partly on structures that a learned potential relaxed, and DFT didn't."]}, "run_times": {"this_property": ["Our DFT code, r²SCAN single point with band energies, 2 runs (6 atoms, 486 k-points): 19 s (bands at 56 k-points) and 26 s (bands at 120 k-points) on 4 vCPUs (AMD EPYC).", "Our DFT code, r²SCAN single point with band energies, 3 runs (6 atoms, 486 k-points): from 10 s to 17 s (both of those: bands at 320 k-points) on 16 vCPUs (AMD EPYC), summing to 38 s.", "BoltzTraP2, band interpolation and Boltzmann transport, 3 runs (6 atoms, 4 bands): from 4 s (56 irreducible k-points) to 6 s (308 irreducible k-points) on 4 vCPUs (AMD EPYC), summing to 14 s.", "Together these used 14 vCPU-minutes."]}}